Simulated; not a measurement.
{"subject": "Segregation of Mg to the coincidence interface of Ru(0001) with N-terminated TiN(111)", "series": ["Guests at the coincidence interface of Ru(0001) with N-terminated TiN(111), in which the guest changes", "Mg at the interfaces of Ru (hcp), in which the other material or the faces that meet changes"], "method": "Plane-wave PAW r²SCAN, at a cutoff of 510 eV, with no spin–orbit coupling, zero-point energy or entropy. The periodic cell has 187 sites and one guest for every 1.01 nm² of the interface, 10.8 Å from its images. Its size is fixed, and its second interface, whose atoms are held, is 12.3 Å away across the Ru. The learned potential PET-MAD proposed forms at the interface from 27 starts. r²SCAN relaxed 7 of those forms, mostly the likeliest to be lowest. The perfect crystal, in a cell of 96 sites, was searched likewise. The starts had the guest both on sites and in holes, and an atom that it replaces goes to the perfect crystal. A guest beside a vacancy wasn't tried, and a large one may lie lower there. Nor was it tried on the sites of the TiN or inside that, where it may lie lower. Relaxations ran to 0.015 eV/Å, looser than the program's default, on 4 k-points with a Gaussian smearing of 0.25 eV. Each energy is a single point on 27 k-points, at a smearing of 0.15 eV, with a search for lower electronic states, extrapolated to no smearing. In those the program solves a few k-points and interpolates to the rest, which isn't its default, and the search's trials take a coarser mesh. The other cells' meshes are about as dense. The other methods are such single points on r²SCAN's lowest structures, scaled to their own volume of Ru: PBEsol (480 eV, lengths × 0.9954) and RPBE (480 eV, lengths × 1.0116). Neighbours are an element's atoms up to 1.25 times as far as its nearest. A segregation energy is a form's energy less that of the guest's lowest form in the perfect crystal, so a negative one means that the interface binds it. Whether the guest would dissolve or precipitate isn't tested.", "known_errors": "In our tests on 6 cases at interfaces, twice the area moved the lowest segregation energy by 0.04 eV on average (8% of the mean size, and at most 0.11 eV), and the change in the work of separation by 0.07 eV on average (8% of the mean size, and at most 0.18 eV). Harder searches on other potentials found a form over 0.05 eV lower, in the bulk or at the interface, in none of 20 random cases, and on the faces in 4 of 20. None of those tests had a compound wire or SiO2. ", "lab_check": "Too few measurements could be compared to pass or fail our segregation energies at interfaces. Against the only one, a loosely measured enthalpy at Al's interface with Al₂O₃, r²SCAN bound the guest too weakly, by 57% of the measured size.", "clean_interface": {"method": "r²SCAN", "surface_cells_of_wire_and_partner": [16, 13], "angle_between_their_shortest_lattice_vectors_deg": 13.9, "wire_strain_percent": 0, "partner_principal_strains_percent": [0.3, 0.3], "wire_thickness_A": 12.3, "partner_thickness_A": 8.9, "wire_atoms_in_a_full_layer": 16, "wire_atoms_added_at_the_interface": 0, "wires_outer_layers": [{"atoms": 16, "spacing_from_the_partners_first_layer_A": 1.81}], "pairs_across_the_interface": {"Ru-N": {"shortest_A": 2.0, "within_2.6_A": {"pairs_per_nm2": 23.7, "mean_A": 2.21}}, "Ru-Ti": {"shortest_A": 2.84, "within_3.67_A": {"pairs_per_nm2": 36.5, "mean_A": 3.27}}}, "work_of_separation_J_m2": 2.63, "work_of_parting_one_layer_within_the_wire_J_m2": 5.77, "found_by": "learned potentials' searches over translations and the number of the wire's atoms, with the lowest forms relaxed in r²SCAN. The orientation and termination were chosen, and the interface was kept sharp."}, "in_the_perfect_crystal": [{"form": "in place of Ru", "r²SCAN": {"site_without_the_guest": {"neighbours": "12 Ru at a mean 2.67 Å", "Voronoi_volume_A3": 13.5}, "guest_to_neighbours_A": {"Ru": [2.69, 2.69, 2.69, 2.69, 2.69, 2.69, 2.74, 2.74, 2.74, 2.74, 2.74, 2.74]}, "guest_Voronoi_volume_A3": 14.1, "largest_move_of_the_host_A": 0.05, "guest_Bader_charge_e": 1.6}}], "at_the_interface": [{"form": "in place of Ru, 0.8 Å from the plane", "such_places_per_nm2": 2.96, "r²SCAN": {"site_without_the_guest": {"neighbours": "2 N at a mean 2.23 Å, 9 Ru at a mean 2.70 Å and 3 Ti at a mean 3.26 Å", "Voronoi_volume_A3": 12.6}, "guest_off_that_site_A": 0.31, "guest_to_neighbours_A": {"N": [2.14, 2.16, 2.41], "Ru": [2.72, 2.74, 2.79, 2.79, 2.84, 2.84, 2.86, 2.86, 2.86], "Ti": [2.93, 3.13, 3.13]}, "guest_Voronoi_volume_A3": 12.9, "largest_move_of_the_host_A": 0.18, "guest_Bader_charge_e": 1.66, "segregation_energy_eV": -2.14}}, {"form": "in place of Ru, 0.9 Å from the plane (the tightest site)", "such_places_per_nm2": 0.99, "r²SCAN": {"site_without_the_guest": {"neighbours": "3 N at a mean 2.43 Å, 9 Ru at a mean 2.67 Å and 1 Ti at a mean 2.84 Å", "Voronoi_volume_A3": 12.4}, "guest_to_neighbours_A": {"N": [2.21, 2.21, 2.22], "Ti": [2.65], "Ru": [2.72, 2.72, 2.72, 2.81, 2.81, 2.81, 2.84, 2.84, 2.84]}, "guest_Voronoi_volume_A3": 12.5, "largest_move_of_the_host_A": 0.11, "guest_Bader_charge_e": 1.66, "segregation_energy_eV": -1.86}}, {"form": "in place of Ru, 0.9 Å from the plane", "such_places_per_nm2": 2.96, "r²SCAN": {"site_without_the_guest": {"neighbours": "1 N at a mean 2.10 Å and 9 Ru at a mean 2.66 Å", "Voronoi_volume_A3": 12.7}, "guest_off_that_site_A": 0.31, "guest_to_neighbours_A": {"N": [2.04, 2.29], "Ru": [2.63, 2.76, 2.76, 2.78, 2.78, 2.79, 2.81, 2.82, 2.82], "Ti": [2.79, 3.48]}, "guest_Voronoi_volume_A3": 12.9, "largest_move_of_the_host_A": 0.16, "guest_Bader_charge_e": 1.65, "segregation_energy_eV": -1.55}}, {"form": "in place of Ru, 0.9 Å from the plane", "such_places_per_nm2": 2.96, "r²SCAN": {"site_without_the_guest": {"neighbours": "2 N at a mean 2.34 Å and 9 Ru at a mean 2.66 Å", "Voronoi_volume_A3": 12.6}, "guest_off_that_site_A": 0.31, "guest_to_neighbours_A": {"N": [2.06, 2.23], "Ru": [2.7, 2.71, 2.72, 2.74, 2.77, 2.8, 2.81, 2.83, 2.92], "Ti": [2.79]}, "guest_Voronoi_volume_A3": 12.9, "largest_move_of_the_host_A": 0.17, "guest_Bader_charge_e": 1.65, "segregation_energy_eV": -1.54}}, {"form": "in place of Ru, 0.9 Å from the plane", "such_places_per_nm2": 2.96, "r²SCAN": {"site_without_the_guest": {"neighbours": "1 N at a mean 2.03 Å and 9 Ru at a mean 2.67 Å", "Voronoi_volume_A3": 12.9}, "guest_off_that_site_A": 0.44, "guest_to_neighbours_A": {"N": [2.02, 2.41], "Ru": [2.65, 2.73, 2.73, 2.74, 2.79, 2.82, 2.85, 2.85, 2.9]}, "guest_Voronoi_volume_A3": 13.1, "largest_move_of_the_host_A": 0.32, "guest_Bader_charge_e": 1.65, "segregation_energy_eV": -1.45}}, {"form": "in place of Ru, 0.9 Å from the plane", "such_places_per_nm2": 2.96, "r²SCAN": {"site_without_the_guest": {"neighbours": "1 N at a mean 2.00 Å and 9 Ru at a mean 2.66 Å", "Voronoi_volume_A3": 12.8}, "guest_to_neighbours_A": {"N": [1.97], "Ru": [2.7, 2.72, 2.73, 2.73, 2.73, 2.74, 2.75, 2.76, 2.81]}, "guest_Voronoi_volume_A3": 13.6, "largest_move_of_the_host_A": 0.12, "guest_Bader_charge_e": 1.62}}, {"form": "in place of Ru, 2.9 Å from the plane (the roomiest site)", "such_places_per_nm2": 0.99, "r²SCAN": {"site_without_the_guest": {"neighbours": "12 Ru at a mean 2.68 Å and 1 N at a mean 3.62 Å", "Voronoi_volume_A3": 13.6}, "guest_to_neighbours_A": {"Ru": [2.71, 2.71, 2.71, 2.72, 2.72, 2.72, 2.75, 2.75, 2.75, 2.77, 2.77, 2.77], "N": [3.54]}, "guest_Voronoi_volume_A3": 14.5, "largest_move_of_the_host_A": 0.18, "guest_Bader_charge_e": 1.6}}], "lowest_form": {"segregation_energy_eV": {"r²SCAN": -2.14, "PBEsol": -2.17, "RPBE": -1.99}, "agreement": "The methods agree on the sign. In r²SCAN, PBEsol and RPBE the interface binds the guest. They span 0.18 eV, or 8% of the largest."}, "cohesion": {"method": "The cell is parted between its two materials by 13 Å of vacuum, with a dipole correction, and relaxed. The change in the work of separation is the guest's energy on the faces less that in its lowest form at the interface (Rice and Wang's measure), so a positive one strengthens it and a negative one embrittles it. This is ideal brittle parting, with no plasticity, and it matters only as far as the guest gathers there. r²SCAN relaxed 3 of the potential's forms on the faces. The two materials stay joined at the cell's second interface.", "lab_check": "This sort missed its lab check, of the sign of a guest's effect on adhesion. With the guest in the lowest form that counted on either face, r²SCAN (in some cases r²SCAN+rVV10) had the right sign in 12 of 13 cases where it lowers a measured adhesion, and in 6 of 11 where it raises one (3 of 11 before we found values on oxides' faces unsound, and stopped counting them). With the guest kept on the wire's face those were 9 of 13 and 9 of 11. Most of the measurements are loose, and a bare face can be far more reactive than a real one.", "with_the_guest_on_the_face_of_the_wire": {"form": "in place of Ru, 0.5 Å beyond the outermost plane of the face of Ru", "r²SCAN": {"site_without_the_guest": {"neighbours": "9 Ru at a mean 2.66 Å"}, "guest_off_that_site_A": 0.51, "guest_to_neighbours_A": {"Ru": [2.83, 2.83, 2.83, 2.83, 2.83, 2.83, 2.98, 2.98, 2.99]}, "largest_move_of_the_host_A": 0.09, "guest_Bader_charge_e": 1.51, "change_in_work_function_eV": -0.14, "segregation_energy_eV": -1.68}, "change_in_work_of_separation_eV_per_guest": {"r²SCAN": 0.46, "PBEsol": 0.39, "RPBE": 0.47}, "at_this_coverage": {"r²SCAN": {"J_m2": 0.07, "percent_of_the_clean_work": 2.8}}, "agreement": "The methods agree on the sign. In r²SCAN, PBEsol and RPBE it raises the work of this parting, which isn't the easiest. They span 0.08 eV, or 17% of the largest."}, "with_the_guest_on_the_face_of_the_other_material": {"form": "added, 1.2 Å beyond the outermost plane of the face of TiN", "r²SCAN": {"guest_to_neighbours_A": {"N": [2.04, 2.04, 2.04], "Ti": [2.8, 2.8, 2.8]}, "largest_move_of_the_host_A": 0.15, "guest_Bader_charge_e": 1.73, "change_in_work_function_eV": -2.09, "segregation_energy_eV": -3.32}, "change_in_work_of_separation_eV_per_guest": {"r²SCAN": -1.18, "PBEsol": -1.49, "RPBE": -0.78}, "at_this_coverage": {"r²SCAN": {"J_m2": -0.19, "percent_of_the_clean_work": -7.1}}, "agreement": "The methods agree on the sign. In r²SCAN, PBEsol and RPBE it lowers the work of separation of the interface. They span 0.71 eV, or 48% of the largest."}}, "structure": {"about": "The lowest form at the interface, relaxed in r²SCAN, in Å, from the guest outwards. The interface is normal to z.", "cell": [[10.817, 0.0, 0.0], [-5.409, 9.368, 0.0], [0.0, 0.0, 21.232]], "atoms": "Mg 0.00 0.00 0.00; N -0.14 1.67 1.33; N -1.02 -1.24 1.45; N 1.85 -0.55 1.43; Ru 2.70 -0.03 -0.34; Ru -1.42 -2.32 -0.28; Ru 1.40 2.40 -0.23; Ru 1.34 -2.43 -0.31; Ru 1.30 -0.73 -2.41; Ru -1.40 2.47 -0.23; Ru -0.05 1.59 -2.38; Ru -2.84 0.11 -0.31; Ru -1.39 -0.74 -2.39; Ti -1.44 0.40 2.52; Ti 1.50 1.18 2.48; Ti 0.68 -1.74 2.52; N -3.11 0.90 1.53; N 0.26 -0.04 3.78; Ru -0.05 -3.08 -2.36; N 1.07 -3.44 1.47; Ru 2.64 1.60 -2.37; N 2.76 2.38 1.44; Ru -2.72 1.60 -2.38; Ti -2.22 -2.47 2.51; Ti -0.62 3.31 2.46; Ti 3.56 -0.97 2.45; Ru -0.07 0.04 -4.50; N -2.27 3.78 1.46; Ru 4.00 2.36 -0.29; Ru -0.04 -4.65 -0.31; N -3.90 -2.00 1.60; Ru -4.08 -2.25 -0.38; Ru 4.02 -2.36 -0.38; N -1.81 2.11 3.78; N -2.65 -0.77 3.82; N -1.80 -4.12 1.45; Ru 2.66 -3.08 -2.43; Ru 4.01 -0.75 -2.43; Ru 1.30 3.92 -2.40; Ru -4.12 2.41 -0.33; Ru -2.76 -3.08 -2.41; Ru -1.39 3.93 -2.39; Ru -4.10 -0.74 -2.43; N -0.57 -2.93 3.79; N 0.64 4.54 1.57; N 1.09 2.83 3.78; N 3.16 0.67 3.79; N 2.34 -2.22 3.81; Ti -4.33 -0.32 2.48; Ti -3.53 2.57 2.52; N 3.97 -2.67 1.60; N 4.84 0.21 1.57; Ti -0.15 1.63 4.98; Ru 1.28 -2.31 -4.53; Ru 2.64 0.04 -4.53; Ti -0.98 -1.27 5.01; Ru -1.42 -2.30 -4.52; Ru 1.29 2.38 -4.52; Ti -0.15 -4.62 2.54; Ru -1.41 2.39 -4.52; Ti 2.32 4.07 2.49; Ru -2.77 0.04 -4.53; Ru 5.31 0.04 -0.38; Ru -2.70 -4.61 -0.36; Ti 2.73 -3.90 2.50; Ti 1.93 -0.54 5.00; Ru 2.71 -4.67 -0.36; Ti -3.07 0.92 5.01; Ti 1.08 -3.43 5.01; Ru -5.45 1.60 -2.41; Ru -4.11 3.95 -2.38; Ti 2.79 2.35 5.00; N -5.19 3.08 1.39; N -4.74 1.39 3.82; N -1.39 0.42 6.18; N 1.53 1.14 6.18; Ru -0.07 -4.64 -4.51; Ru 3.99 2.38 -4.50; Ru 3.99 -2.31 -4.54; N 0.70 -1.74 6.21; Ru -4.12 2.39 -4.51; Ru 5.37 -3.08 -2.43; Ti -3.88 -1.97 5.04; Ti -2.24 3.80 5.00; N 5.25 -1.49 3.85; Ti -1.79 -4.16 5.00; Ti 0.70 4.50 5.01; Ru 1.27 -0.73 -6.68; Ru -0.09 1.61 -6.66; Ru -1.43 -0.74 -6.67; N -3.89 4.27 3.79; Ti 5.63 -3.16 2.47; Ti 4.01 -2.70 5.04; Ti 4.84 0.19 5.03; Ru 2.64 -4.64 -4.52; Ru 5.34 0.04 -4.53; N -0.56 3.31 6.18; N -2.22 -2.46 6.22; Ti -6.41 1.90 2.53; Ru 5.46 -4.64 -0.36; N 3.62 -1.02 6.25; N 4.42 -4.38 3.82; Ru 2.62 1.62 -6.66; Ru -0.08 -3.07 -6.68; Ru -2.79 1.60 -6.66; Ti 0.27 -0.08 7.53; N -3.48 2.59 6.21; N -4.31 -0.31 6.25; N -0.14 -4.62 6.23; N 2.36 4.03 6.21; Ru 3.97 -0.73 -6.68; Ti -5.14 3.09 5.01; Ru 2.61 -3.07 -6.69; N 2.77 -3.90 6.22; Ru 1.26 3.95 -6.68; Ru -2.79 -3.08 -6.69; Ru -1.45 3.95 -6.68; Ru -4.14 -0.74 -6.68; Ti -1.78 2.13 7.53; Ti -2.63 -0.74 7.58; Ti -0.52 -2.95 7.49; Ti 1.15 2.80 7.53; Ti 2.36 -2.26 7.50; Ru -6.80 3.93 -2.38; Ti 3.18 0.62 7.58; Ru 6.70 -2.29 -4.54; Ru 5.35 -4.64 -4.54; N -0.12 1.62 8.40; N -6.82 3.55 3.79; N -0.97 -1.27 8.46; N 1.91 -0.58 8.46; Ru -0.10 0.06 -8.78; Ru -4.14 3.95 -6.69; Ru -5.49 1.61 -6.69; Ti -4.72 1.41 7.50; N 5.68 -3.17 6.25; N -3.04 0.96 8.46; N 7.34 -3.65 3.83; Ru 5.32 -3.08 -6.68; N -6.38 1.87 6.22; Ru 2.62 0.06 -8.79; Ru 1.24 2.40 -8.78; Ru 1.25 -2.29 -8.82; N 2.80 2.33 8.46; Ru -1.46 2.39 -8.78; Ru -1.47 -2.30 -8.81; Ru -2.81 0.04 -8.80; N 1.13 -3.44 8.61; Ti 5.29 -1.50 7.62; Ti -3.87 4.25 7.49; N -2.20 3.80 8.46; N 0.77 4.48 8.46; N -3.81 -2.01 8.62; N -1.77 -4.14 8.61; Ti 4.50 -4.39 7.58; N 3.99 -2.73 8.62; N 4.87 0.24 8.62; Ru 3.95 -2.28 -8.83; Ru 3.97 2.39 -8.81; Ru -0.11 -4.63 -8.82; Ru -4.16 2.39 -8.82; Ru 2.59 -4.62 -8.81; Ru 5.31 0.05 -8.82; Ru 8.05 -4.64 -4.52; Ru -6.85 3.95 -6.69; N -5.13 3.07 8.61; Ru 1.31 -0.66 10.39; Ru -1.40 -0.78 10.38; Ru -0.12 1.62 10.39; Ti -6.78 3.56 7.49; Ru -0.08 -3.07 10.36; Ru 2.59 1.71 10.38; Ru -2.81 1.52 10.39; Ru 2.55 -3.04 10.27; Ru 3.96 -0.63 10.34; Ru -2.83 -3.11 10.27; Ru -4.11 -0.79 10.34; Ti 7.41 -3.66 7.50; Ru 1.14 4.00 10.39; Ru -1.56 3.92 10.38; Ru 5.29 -4.62 -8.79; Ru 6.65 -2.30 -8.83; Ru -5.49 1.64 10.27; Ru -4.21 3.93 10.36; Ru 5.19 -3.09 10.34; Ru 8.00 -4.63 -8.82; Ru -6.89 4.00 10.36"}, "run_times": ["relaxations with the learned potential PET-MAD, which propose the guest's sites, 3 runs (96 to 187 atoms): 152 to 253 s each on 16 vCPUs (AMD EPYC).", "r²SCAN relaxation, 4 runs (96 to 97 atoms): 80 to 413 s each on 8 vCPUs (AMD EPYC, Intel Xeon).", "r²SCAN single point, with a search for lower electronic states, in the DFT code, 2 runs (96 atoms): 664 to 727 s each on 8 vCPUs (AMD EPYC).", "PBEsol stresses of the perfect crystal, for its lattice, in the DFT code (2 atoms): 13 s on 16 vCPUs (AMD EPYC).", "PBEsol single point, with a search for lower electronic states, in the DFT code, 2 runs (96 atoms): 578 to 722 s each on 8 vCPUs (AMD EPYC).", "RPBE stresses of the perfect crystal, for its lattice, in the DFT code (2 atoms): 13 s on 16 vCPUs (AMD EPYC).", "RPBE single point, with a search for lower electronic states, in the DFT code, 2 runs (96 atoms): 450 to 588 s each on 8 vCPUs (AMD EPYC).", "r²SCAN relaxation, 13 runs (187 to 188 atoms): 260 to 742 s each on 16 vCPUs (AMD EPYC, AMD EPYC 9755, Intel Xeon).", "r²SCAN single point, with a search for lower electronic states, in the DFT code, 8 runs (187 atoms): 1,312 to 2,242 s each on 16 vCPUs (AMD EPYC, Intel Xeon).", "PBEsol single point, with a search for lower electronic states, in the DFT code (187 atoms): 660 s on 16 vCPUs (Intel Xeon).", "PBEsol single point, with a search for lower electronic states, in the DFT code, 2 runs (187 atoms): 38 to 45 s each on one H200.", "RPBE single point, with a search for lower electronic states, in the DFT code (187 atoms): 1,916 s on 16 vCPUs (Intel Xeon).", "RPBE single point, with a search for lower electronic states, in the DFT code, 2 runs (187 atoms): 40 s each on one H200.", "r²SCAN relaxation (187 atoms): 22 s on one H200.", "r²SCAN single point, with a search for lower electronic states, in the DFT code (187 atoms): 84 s on one H200.", "r²SCAN single point, with a search for lower electronic states, in the DFT code, 2 runs (187 to 188 atoms): 1,636 to 2,184 s each on 32 vCPUs (AMD EPYC, Intel Xeon).", "PBEsol single point, with a search for lower electronic states, in the DFT code, 2 runs (187 to 188 atoms): 43 to 44 s each on one H100.", "RPBE single point, with a search for lower electronic states, in the DFT code, 2 runs (187 to 188 atoms): 46 to 51 s each on one H100."]}